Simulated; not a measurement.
{"formula": "MgPd3", "space_group": "I4/mmm", "property": "Bader charges", "method": {"name": "r²SCAN, with Bader's analysis of the density", "program": "our DFT code", "known_error": "In our tests on over 100 crystals, our DFT code's and VASP's mean charges of an element differed by 0.01 e in the median, and by about 0.3 e at most, in perchlorates, where our DFT code's match a calculation with all the electrons."}, "notes": ["A Bader charge is not an oxidation state: in a salt it's usually smaller, and in an alloy it also counts how the atoms share the space.", "Our own script averages the atoms' charges, and gives any maximum of the density on a bond between two like atoms of a non-metal or metalloid to those atoms.", "Electrons between the atoms, as in an electride, count as an atom's unless the density has a maximum there."], "values": {"mean_charges_e": {"Mg": 1.62, "Pd": -0.54}, "mean_basin_volumes_Å3": {"Mg": 5.4, "Pd": 18.5}}, "structure": {"cell": {"a": 3.931, "c": 15.734}, "sites": [["Mg", "4e", 0, 0, 0.1234], ["Pd", "4c", 0, 0.5, 0], ["Pd", "4d", 0, 0.5, 0.25], ["Pd", "4e", 0, 0, 0.3745]], "relaxed_in": "r²SCAN", "starting_structure": "a calculated one from the Materials Project"}, "ground_state": {"method": "r²SCAN", "program": "our DFT code", "energy_above_hull_meV_per_atom": 0, "magnetic_order": "none"}, "run_times": {"this_property": ["Our DFT code, r²SCAN single point with Bader charges (8 atoms, 800 k-points): 22 s on 4 vCPUs (AMD EPYC)."]}}